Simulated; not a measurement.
{"material": "monolayer SnO on Fe(110)", "family": "contacts to monolayer semiconductors", "design": {"channel": "SnO", "contact": "Fe", "face": null}, "system": "monolayer SnO on Fe(110)", "channel": "SnO", "contact": "Fe", "contact_structure": "bcc", "contact_face": "(110)", "method": "One unstrained sheet on a slab of the contact, relaxed in r²SCAN+rVV10 by our DFT code, with 0.1 eV of Gaussian smearing, from a structure that the learned potential PET-MAD had chosen and relaxed. The free sheet's HSE06 band edges, with spin–orbit shifts from r²SCAN in VASP, are placed by the electrostatic potential at the sheet's innermost atoms. The values are the cells' weighted mean.", "check_against_measurements": {"summary": "Against published spectra of 18 monolayers on clean conductors (such as those of Bruix et al.), hole barriers were 0.20 eV off (root mean square, and 0.64 at worst), and the change from one channel to another 0.13 eV off, while three monolayer transistors' electron barriers (Xing et al. and Liu et al.) were 0.16 to 0.63 eV under the calculated ones. The change from one contact to another is much less sure: in those spectra it was 0.23 eV off, no better than predicting no change (0.20), and in devices, mostly of thicker flakes that were calculated as one sheet, it was 0.34 eV off against 0.42, a gain that rests on one laboratory's series, with only 5 of 14 large calculated changes measured at half their size or more. One more measured contact gave no result, as its relaxation didn't settle. A later comparison, with one spectrum each of MoSSe, WSSe, PtTe₂, phosphorene, arsenene and PbI₂ (such as that of Sakano et al.), was worse: their hole barriers were 0.38 eV off (0.73 for phosphorene), and a change of channel 0.41 eV, against 0.73 for predicting none. Beyond those, only the dichalcogenides of Mo and W, PtSe₂, InSe and GaSe were compared. The other properties, the metallic compounds and most of the other contacts weren't.", "properties": {"electron barrier": {"bar": "missed, with an error of 0.23 eV in a change of contact in spectra, against 0.20 for predicting no change, though it met the bar in devices and, over all the spectra, for a change of channel", "least_change_taken_as_resolved": "0.45 eV"}, "hole barrier": {"bar": "missed, with an error of 0.23 eV in a change of contact in spectra, against 0.20 for predicting no change, though it met the bar in devices and, over all the spectra, for a change of channel", "least_change_taken_as_resolved": "0.45 eV"}}, "failed": {"a barrier's change between two contacts, against spectra": "an error in a change of 0.23 eV, against a bar of 0.40 and 0.20 for predicting no change, though it beat that against devices"}}, "limits": "This is an ideal, clean and static contact to an undoped sheet, unlike a metal that is evaporated straight onto one. The free sheet's edges are moved rigidly, which leaves out the contact's screening of the gap and the mixing of their states. Barriers read from transistors can be far lower. Only pure Fe, Co and Ni have spin, and no charge density wave is looked for, though a contact's free top layer can relax into one. The sheet can shift one thin slab's work function by up to about 0.3 eV.", "caution": "Some of these results are doubtful; see the notes after them.", "definitions": "The electron barrier is the sheet's conduction edge less the Fermi level, and the hole barrier the Fermi level less its valence edge. The spacing is between the two facing planes of atoms. The work of separation parts the two without letting either relax.", "free_sheet": {"structure": "litharge type", "lattice_A": [3.755, 3.755], "ionisation_energy_eV": 6.131, "electron_affinity_eV": 2.143}, "values": {"electron_barrier_eV": 1.628, "hole_barrier_eV": 2.36, "work_function_of_slab_underside_eV": 4.925, "vacuum_level_change_on_adding_sheet_eV": -1.078, "rigid_work_of_separation_J_per_m2": 1.751, "spacing_between_outer_planes_A": 2.345}, "cells": [{"contact_thickness": "5 planes", "contact_strains": [0.039, -0.0204], "area_A2": 70.5, "weight": 0.5, "values": {"electron_barrier_eV": 1.628, "hole_barrier_eV": 2.36, "work_function_of_slab_underside_eV": 4.918, "vacuum_level_change_on_adding_sheet_eV": -1.072, "rigid_work_of_separation_J_per_m2": 1.73, "spacing_between_outer_planes_A": 2.346}, "largest_force_eV_per_A": 0.039, "structure_from_learned_potential": {"cell_A": [[3.755, 7.51, 0.0], [-7.51, 3.755, 0.0], [0.0, 0.0, 25.902]], "symbols": ["Sn", "Sn", "O", "O", "Sn", "Sn", "O", "O", "Sn", "Sn", "O", "O", "Sn", "Sn", "O", "O", "Sn", "Sn", "O", "O", "Fe", "Fe", "Fe", "Fe", "Fe", "Fe", "Fe", "Fe", "Fe", "Fe", "Fe", "Fe", "Fe", "Fe", "Fe", "Fe", "Fe", "Fe", "Fe", "Fe", "Fe", "Fe", "Fe", "Fe", "Fe", "Fe", "Fe", "Fe", "Fe", "Fe", "Fe", "Fe", "Fe", "Fe", "Fe", "Fe", "Fe", "Fe", "Fe", "Fe", "Fe", "Fe", "Fe", "Fe", "Fe", "Fe", "Fe", "Fe", "Fe", "Fe", "Fe", "Fe", "Fe", "Fe", "Fe", "Fe", "Fe", "Fe", "Fe", "Fe"], "positions_A": [[-0.8, 9.73, 18.893], [1.068, 11.636, 16.614], [-0.804, 11.634, 17.748], [1.086, 9.76, 17.73], [-0.807, 13.554, 18.902], [1.048, 15.422, 16.531], [-0.811, 15.414, 17.707], [1.068, 13.544, 17.722], [2.93, 6.029, 18.87], [4.868, 7.871, 16.555], [2.958, 7.894, 17.693], [4.83, 6.009, 17.711], [2.979, 9.747, 18.89], [4.813, 11.645, 16.534], [2.972, 11.652, 17.721], [4.846, 9.769, 17.699], [2.967, 13.557, 18.862], [4.846, 15.421, 16.498], [2.954, 15.413, 17.632], [4.822, 13.544, 17.648], [0.252, 0.552, 14.241], [2.15, 4.3, 14.252], [-0.061, 3.071, 14.267], [-2.18, 1.781, 14.257], [1.824, 6.784, 14.247], [-0.371, 5.576, 14.254], [-2.543, 4.285, 14.22], [-4.793, 3.097, 14.266], [-0.666, 8.076, 14.283], [-2.813, 6.775, 14.254], [-5.044, 5.554, 14.249], [-3.087, 9.292, 14.263], [-6.258, 3.129, 12.489], [-4.381, 6.884, 12.489], [0.939, 1.877, 12.489], [-1.252, 0.626, 12.489], [2.816, 5.632, 12.489], [0.626, 4.381, 12.489], [-1.564, 3.129, 12.489], [-3.755, 1.877, 12.489], [0.313, 6.884, 12.489], [-1.877, 5.632, 12.489], [-4.068, 4.381, 12.489], [-2.19, 8.136, 12.489], [-5.006, 2.503, 10.582], [-3.129, 6.258, 10.582], [-5.319, 5.006, 10.582], [-7.51, 3.755, 10.582], [-3.442, 8.761, 10.582], [-5.632, 7.51, 10.582], [-0.313, 2.503, 10.582], [-2.503, 1.252, 10.582], [1.564, 6.258, 10.582], [-0.626, 5.006, 10.582], [-2.816, 3.755, 10.582], [-0.939, 7.51, 10.582], [-3.755, 1.877, 8.732], [-1.877, 5.632, 8.732], [-4.068, 4.381, 8.732], [-6.258, 3.129, 8.732], [-2.19, 8.136, 8.732], [-4.381, 6.884, 8.732], [0.939, 1.877, 8.732], [-1.252, 0.626, 8.732], [2.816, 5.632, 8.732], [0.626, 4.381, 8.732], [-1.564, 3.129, 8.732], [0.313, 6.884, 8.732], [-2.503, 1.252, 7.0], [-0.626, 5.006, 7.0], [-2.816, 3.755, 7.0], [-5.006, 2.503, 7.0], [-0.939, 7.51, 7.0], [-3.129, 6.258, 7.0], [-5.319, 5.006, 7.0], [0.0, 0.0, 7.0], [-3.442, 8.761, 7.0], [1.877, 3.755, 7.0], [-0.313, 2.503, 7.0], [1.564, 6.258, 7.0]]}, "structure_after_dft": {"cell_A": [[3.755, 7.51, 0.0], [-7.51, 3.755, 0.0], [0.0, 0.0, 25.902]], "symbols": ["Sn", "Sn", "O", "O", "Sn", "Sn", "O", "O", "Sn", "Sn", "O", "O", "Sn", "Sn", "O", "O", "Sn", "Sn", "O", "O", "Fe", "Fe", "Fe", "Fe", "Fe", "Fe", "Fe", "Fe", "Fe", "Fe", "Fe", "Fe", "Fe", "Fe", "Fe", "Fe", "Fe", "Fe", "Fe", "Fe", "Fe", "Fe", "Fe", "Fe", "Fe", "Fe", "Fe", "Fe", "Fe", "Fe", "Fe", "Fe", "Fe", "Fe", "Fe", "Fe", "Fe", "Fe", "Fe", "Fe", "Fe", "Fe", "Fe", "Fe", "Fe", "Fe", "Fe", "Fe", "Fe", "Fe", "Fe", "Fe", "Fe", "Fe", "Fe", "Fe", "Fe", "Fe", "Fe", "Fe"], "positions_A": [[-0.733, 9.373, 19.269], [1.128, 11.256, 16.91], [-0.752, 11.244, 18.102], [1.147, 9.374, 18.098], [-0.734, 13.128, 19.29], [1.142, 15.01, 16.933], [-0.731, 15.016, 18.134], [1.13, 13.125, 18.108], [3.027, 5.633, 19.285], [4.891, 7.502, 16.944], [3.04, 7.513, 18.115], [4.894, 5.615, 18.095], [3.029, 9.397, 19.269], [4.93, 11.264, 16.935], [3.035, 11.266, 18.062], [4.91, 9.388, 18.124], [3.016, 13.127, 19.26], [4.9, 15.014, 16.93], [3.012, 15.006, 18.088], [4.91, 13.156, 18.097], [-0.014, -0.004, 14.57], [1.88, 3.757, 14.514], [-0.302, 2.504, 14.623], [-2.51, 1.264, 14.581], [1.577, 6.238, 14.582], [-0.644, 5.001, 14.626], [-2.815, 3.749, 14.46], [-4.992, 2.5, 14.626], [-0.938, 7.511, 14.615], [-3.119, 6.24, 14.596], [-5.335, 5.008, 14.618], [-3.462, 8.767, 14.602], [-6.258, 3.129, 12.564], [-4.381, 6.884, 12.564], [0.939, 1.877, 12.564], [-1.252, 0.626, 12.564], [2.816, 5.632, 12.564], [0.626, 4.381, 12.564], [-1.564, 3.129, 12.564], [-3.755, 1.877, 12.564], [0.313, 6.884, 12.564], [-1.877, 5.632, 12.564], [-4.068, 4.381, 12.564], [-2.19, 8.136, 12.564], [-5.006, 2.503, 10.544], [-3.129, 6.258, 10.544], [-5.319, 5.006, 10.544], [-7.51, 3.755, 10.544], [-3.442, 8.761, 10.544], [-5.632, 7.51, 10.544], [-0.313, 2.503, 10.544], [-2.503, 1.252, 10.544], [1.564, 6.258, 10.544], [-0.626, 5.006, 10.544], [-2.816, 3.755, 10.544], [-0.939, 7.51, 10.544], [-3.755, 1.877, 8.524], [-1.877, 5.632, 8.524], [-4.068, 4.381, 8.524], [-6.258, 3.129, 8.524], [-2.19, 8.136, 8.524], [-4.381, 6.884, 8.524], [0.939, 1.877, 8.524], [-1.252, 0.626, 8.524], [2.816, 5.632, 8.524], [0.626, 4.381, 8.524], [-1.564, 3.129, 8.524], [0.313, 6.884, 8.524], [-2.503, 1.252, 6.537], [-0.626, 5.006, 6.537], [-2.816, 3.755, 6.537], [-5.006, 2.503, 6.537], [-0.939, 7.51, 6.537], [-3.129, 6.258, 6.537], [-5.319, 5.006, 6.537], [0.0, 0.0, 6.537], [-3.442, 8.761, 6.537], [1.877, 3.755, 6.537], [-0.313, 2.503, 6.537], [1.564, 6.258, 6.537]]}}, {"contact_thickness": "6 planes", "contact_strains": [0.039, -0.0204], "area_A2": 70.5, "weight": 0.5, "values": {"electron_barrier_eV": 1.629, "hole_barrier_eV": 2.36, "work_function_of_slab_underside_eV": 4.932, "vacuum_level_change_on_adding_sheet_eV": -1.084, "rigid_work_of_separation_J_per_m2": 1.773, "spacing_between_outer_planes_A": 2.344}, "largest_force_eV_per_A": 0.034, "structure_from_learned_potential": {"cell_A": [[3.755, 7.51, 0.0], [-7.51, 3.755, 0.0], [0.0, 0.0, 27.748]], "symbols": ["Sn", "Sn", "O", "O", "Sn", "Sn", "O", "O", "Sn", "Sn", "O", "O", "Sn", "Sn", "O", "O", "Sn", "Sn", "O", "O", "Fe", "Fe", "Fe", "Fe", "Fe", "Fe", "Fe", "Fe", "Fe", "Fe", "Fe", "Fe", "Fe", "Fe", "Fe", "Fe", "Fe", "Fe", "Fe", "Fe", "Fe", "Fe", "Fe", "Fe", "Fe", "Fe", "Fe", "Fe", "Fe", "Fe", "Fe", "Fe", "Fe", "Fe", "Fe", "Fe", "Fe", "Fe", "Fe", "Fe", "Fe", "Fe", "Fe", "Fe", "Fe", "Fe", "Fe", "Fe", "Fe", "Fe", "Fe", "Fe", "Fe", "Fe", "Fe", "Fe", "Fe", "Fe", "Fe", "Fe", "Fe", "Fe", "Fe", "Fe", "Fe", "Fe", "Fe", "Fe", "Fe", "Fe", "Fe", "Fe"], "positions_A": [[-7.057, 11.048, 20.714], [-5.121, 12.89, 18.396], [-7.032, 12.912, 19.534], [-5.159, 11.028, 19.55], [-7.009, 14.762, 20.734], [-5.176, 16.662, 18.381], [-7.017, 16.666, 19.566], [-5.142, 14.786, 19.543], [-3.268, 7.306, 20.711], [-1.394, 9.174, 18.344], [-3.283, 9.164, 19.485], [-1.413, 7.296, 19.495], [-3.284, 10.996, 20.74], [-1.412, 12.896, 18.46], [-3.285, 12.897, 19.592], [-1.396, 11.022, 19.579], [-3.286, 14.814, 20.748], [-1.43, 16.682, 18.378], [-3.288, 16.676, 19.555], [-1.41, 14.802, 19.57], [0.219, 0.606, 16.113], [2.204, 4.282, 16.101], [-0.03, 3.062, 16.095], [-2.248, 1.817, 16.087], [1.926, 6.8, 16.109], [-0.345, 5.561, 16.097], [-2.559, 4.336, 16.114], [-4.672, 3.042, 16.103], [-0.668, 8.043, 16.093], [-2.873, 6.842, 16.1], [-5.038, 5.546, 16.066], [-3.163, 9.341, 16.131], [-6.258, 3.129, 14.33], [-4.381, 6.884, 14.33], [0.939, 1.877, 14.33], [-1.252, 0.626, 14.33], [2.816, 5.632, 14.33], [0.626, 4.381, 14.33], [-1.564, 3.129, 14.33], [-3.755, 1.877, 14.33], [0.313, 6.884, 14.33], [-1.877, 5.632, 14.33], [-4.068, 4.381, 14.33], [-2.19, 8.136, 14.33], [-5.006, 2.503, 12.438], [-3.129, 6.258, 12.438], [-5.319, 5.006, 12.438], [-7.51, 3.755, 12.438], [-3.442, 8.761, 12.438], [-5.632, 7.51, 12.438], [-0.313, 2.503, 12.438], [-2.503, 1.252, 12.438], [1.564, 6.258, 12.438], [-0.626, 5.006, 12.438], [-2.816, 3.755, 12.438], [-0.939, 7.51, 12.438], [-3.755, 1.877, 10.588], [-1.877, 5.632, 10.588], [-4.068, 4.381, 10.588], [-6.258, 3.129, 10.588], [-2.19, 8.136, 10.588], [-4.381, 6.884, 10.588], [0.939, 1.877, 10.588], [-1.252, 0.626, 10.588], [2.816, 5.632, 10.588], [0.626, 4.381, 10.588], [-1.564, 3.129, 10.588], [0.313, 6.884, 10.588], [-2.503, 1.252, 8.735], [-0.626, 5.006, 8.735], [-2.816, 3.755, 8.735], [-5.006, 2.503, 8.735], [-0.939, 7.51, 8.735], [-3.129, 6.258, 8.735], [-5.319, 5.006, 8.735], [0.0, 0.0, 8.735], [-3.442, 8.761, 8.735], [1.877, 3.755, 8.735], [-0.313, 2.503, 8.735], [1.564, 6.258, 8.735], [-1.252, 0.626, 7.0], [0.626, 4.381, 7.0], [-1.564, 3.129, 7.0], [-3.755, 1.877, 7.0], [0.313, 6.884, 7.0], [-1.877, 5.632, 7.0], [-4.068, 4.381, 7.0], [-6.258, 3.129, 7.0], [-2.19, 8.136, 7.0], [-4.381, 6.884, 7.0], [-6.571, 5.632, 7.0], [-4.694, 9.387, 7.0]]}, "structure_after_dft": {"cell_A": [[3.755, 7.51, 0.0], [-7.51, 3.755, 0.0], [0.0, 0.0, 27.748]], "symbols": ["Sn", "Sn", "O", "O", "Sn", "Sn", "O", "O", "Sn", "Sn", "O", "O", "Sn", "Sn", "O", "O", "Sn", "Sn", "O", "O", "Fe", "Fe", "Fe", "Fe", "Fe", "Fe", "Fe", "Fe", "Fe", "Fe", "Fe", "Fe", "Fe", "Fe", "Fe", "Fe", "Fe", "Fe", "Fe", "Fe", "Fe", "Fe", "Fe", "Fe", "Fe", "Fe", "Fe", "Fe", "Fe", "Fe", "Fe", "Fe", "Fe", "Fe", "Fe", "Fe", "Fe", "Fe", "Fe", "Fe", "Fe", "Fe", "Fe", "Fe", "Fe", "Fe", "Fe", "Fe", "Fe", "Fe", "Fe", "Fe", "Fe", "Fe", "Fe", "Fe", "Fe", "Fe", "Fe", "Fe", "Fe", "Fe", "Fe", "Fe", "Fe", "Fe", "Fe", "Fe", "Fe", "Fe", "Fe", "Fe"], "positions_A": [[-6.954, 10.897, 21.185], [-5.098, 12.77, 18.855], [-6.948, 12.777, 20.021], [-5.087, 10.883, 19.993], [-6.966, 14.667, 21.173], [-5.069, 16.54, 18.831], [-6.962, 16.543, 19.97], [-5.089, 14.664, 20.02], [-3.222, 7.134, 21.167], [-1.338, 9.004, 18.838], [-3.224, 9.003, 19.994], [-1.324, 7.155, 20.007], [-3.212, 10.888, 21.174], [-1.351, 12.772, 18.819], [-3.231, 12.768, 20.015], [-1.336, 10.884, 20.001], [-3.22, 14.654, 21.189], [-1.335, 16.512, 18.826], [-3.209, 16.534, 20.022], [-1.355, 14.641, 20.009], [0.012, 0.016, 16.534], [1.887, 3.76, 16.514], [-0.323, 2.525, 16.511], [-2.507, 1.264, 16.479], [1.546, 6.282, 16.489], [-0.612, 5.026, 16.422], [-2.798, 3.774, 16.532], [-5.012, 2.54, 16.464], [-0.927, 7.514, 16.504], [-3.146, 6.269, 16.531], [-5.313, 5.015, 16.373], [-3.43, 8.785, 16.522], [-6.258, 3.129, 14.462], [-4.381, 6.884, 14.462], [0.939, 1.877, 14.462], [-1.252, 0.626, 14.462], [2.816, 5.632, 14.462], [0.626, 4.381, 14.462], [-1.564, 3.129, 14.462], [-3.755, 1.877, 14.462], [0.313, 6.884, 14.462], [-1.877, 5.632, 14.462], [-4.068, 4.381, 14.462], [-2.19, 8.136, 14.462], [-5.006, 2.503, 12.44], [-3.129, 6.258, 12.44], [-5.319, 5.006, 12.44], [-7.51, 3.755, 12.44], [-3.442, 8.761, 12.44], [-5.632, 7.51, 12.44], [-0.313, 2.503, 12.44], [-2.503, 1.252, 12.44], [1.564, 6.258, 12.44], [-0.626, 5.006, 12.44], [-2.816, 3.755, 12.44], [-0.939, 7.51, 12.44], [-3.755, 1.877, 10.419], [-1.877, 5.632, 10.419], [-4.068, 4.381, 10.419], [-6.258, 3.129, 10.419], [-2.19, 8.136, 10.419], [-4.381, 6.884, 10.419], [0.939, 1.877, 10.419], [-1.252, 0.626, 10.419], [2.816, 5.632, 10.419], [0.626, 4.381, 10.419], [-1.564, 3.129, 10.419], [0.313, 6.884, 10.419], [-2.503, 1.252, 8.398], [-0.626, 5.006, 8.398], [-2.816, 3.755, 8.398], [-5.006, 2.503, 8.398], [-0.939, 7.51, 8.398], [-3.129, 6.258, 8.398], [-5.319, 5.006, 8.398], [0.0, 0.0, 8.398], [-3.442, 8.761, 8.398], [1.877, 3.755, 8.398], [-0.313, 2.503, 8.398], [1.564, 6.258, 8.398], [-1.252, 0.626, 6.409], [0.626, 4.381, 6.409], [-1.564, 3.129, 6.409], [-3.755, 1.877, 6.409], [0.313, 6.884, 6.409], [-1.877, 5.632, 6.409], [-4.068, 4.381, 6.409], [-6.258, 3.129, 6.409], [-2.19, 8.136, 6.409], [-4.381, 6.884, 6.409], [-6.571, 5.632, 6.409], [-4.694, 9.387, 6.409]]}}], "notes_on_the_results": {"notes": ["the sheet is chemically bound, by over 1 J/m², so mixed states may lie in its gap, and the barriers only say where the free sheet's edges would lie"]}, "run_times": ["starting structure from the learned potential PET-MAD, 2 runs (80 to 92 atoms): 71 to 88 s each on 16 vCPUs (AMD EPYC).", "r²SCAN+rVV10 relaxation in our DFT code, 2 runs (80 to 92 atoms): 1,705 to 4,205 s each on 60 vCPUs (AMD EPYC, Intel Xeon).", "r²SCAN+rVV10 single point in our DFT code, 2 runs (80 to 92 atoms): 1,140 to 1,495 s each on 60 vCPUs (AMD EPYC, Intel Xeon).", "r²SCAN+rVV10 single points on the whole and its two parts in our DFT code, 2 runs (80 to 92 atoms): 405 to 442 s each on 60 vCPUs (AMD EPYC)."]}